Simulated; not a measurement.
{"formula": "Ca2Pt2Si3", "space_group": "Cmcm", "property": "relaxed structure and formation energy", "method": {"name": "r²SCAN", "program": "our DFT code", "known_error": "On alloys and other crystals with few anions or none in our tests, it missed measured formation enthalpies by 0.05 eV per atom and volumes by 1.5% on average. Its competing phases and elements may have used any of our builds. Put on one zero, their energies agreed within 0.13 meV per atom in nine of ten, but about one magnetic run in fifty ended in another state."}, "notes": ["A learned potential took the relaxation's first steps, and DFT finished it. No distortion of lower symmetry was looked for, except any that an order of spins or orbitals brings, so the crystal may be unstable against one.", "The values with spin–orbit coupling rest on a further run, with no atom moved. All the others leave it out. In our tests on six compounds, our DFT code and VASP differed by 0.01 eV per atom on average in the coupling's effect on the formation energy.", "The hull is built from a list of measured and predicted phases of these elements, in the same method. Most of those were relaxed by a learned potential and then loosely by DFT, which in a few left the potential's cell as it was.", "In our tests the cohesive energies of 22 transition metals missed by 0.4 eV per atom on average, and a compound carries its elements' errors in proportion.", "The states at the Fermi level are averaged over about 0.1 eV.", "A label such as Ca1 counts that element's sites, in the structure's order.", "The formation energy is relative to fcc Ca, fcc Pt and diamond Si.", "Our list of phases has no other structure of this formula, so none was compared."], "values": {"formation_energy_eV_per_atom": -0.853, "energy_above_hull_meV_per_atom": 102, "cohesive_energy_eV_per_atom": 5.07, "band_gap_eV": 0.0, "states_at_fermi_level_per_eV_per_atom": 0.26, "unenhanced_sommerfeld_coefficient_mJ_per_K2_per_mol_of_atoms": 0.61, "density_g_per_cm3": 7.18, "volume_Å3_per_atom": 18.32, "magnetic_order": "none", "formation_energy_with_spin_orbit_eV_per_atom": -0.84, "band_gap_with_spin_orbit_eV": 0.0, "states_at_fermi_level_with_spin_orbit_per_eV_per_atom": 0.26, "dimensions_of_bonding": 3, "is_polar": false, "nearest_neighbours_Å": {"Si–Si": 2.33, "Pt–Si": 2.41, "Ca–Si": 2.9}, "neighbours": {"Ca1": "9 Si (1 at 2.96, 4 at 3.12 and 4 at 3.22 Å) and 4 Pt at 3.38 Å", "Ca2": "6 Si (2 at 2.90 and 4 at 2.93 Å) and 6 Pt (4 at 3.03 and 2 at 3.07 Å)", "Pt": "4 Si (1 at 2.41, 1 at 2.48 and 2 at 2.65 Å), 3 Pt (1 at 2.82 and 2 at 3.06 Å) and 5 Ca (2 at 3.03, 1 at 3.07 and 2 at 3.38 Å)", "Si1": "6 Pt (2 at 2.48 and 4 at 2.65 Å) and 3 Ca (2 at 2.90 and 1 at 2.96 Å)", "Si2": "2 Si at 2.33 and 2.41 Å, 1 Pt at 2.41 Å and 6 Ca (2 at 2.93, 2 at 3.12 and 2 at 3.22 Å)"}, "shortest_distances_of_other_pairs_Å": {"Ca–Ca": 3.73}, "lowest_mixture_of_other_formulas": [{"formula": "CaPtSi", "space_group": "P2_13", "share_of_atoms": 0.429, "formation_energy_eV_per_atom": -1.071, "structure_is_from": "the Materials Project"}, {"formula": "Ca2Pt3Si5", "space_group": "Ibam", "share_of_atoms": 0.357, "formation_energy_eV_per_atom": -0.881, "structure_is_from": "the Materials Project"}, {"formula": "Ca2PtSi3", "space_group": "P6/mmm", "share_of_atoms": 0.214, "formation_energy_eV_per_atom": -0.848, "structure_is_by_analogy": true}], "energy_above_that_mixture_meV_per_atom": 102}, "structure": {"cell": {"a": 4.241, "b": 17.341, "c": 6.976}, "sites": [["Ca", "4c", 0, 0.0614, 0.25], ["Ca", "4c", 0, 0.8464, 0.25], ["Pt", "8f", 0, 0.3106, 0.5478], ["Si", "4c", 0, 0.232, 0.25], ["Si", "8f", 0, 0.4403, 0.0772]], "relaxed_in": "r²SCAN", "before_relaxation": {"source": "a calculated one from the Alexandria database", "space_group": "Cmcm", "cell": {"a": 4.256, "b": 17.42, "c": 7.018}, "sites": [["Ca", "4c", 0, 0.0608, 0.25], ["Ca", "4c", 0, 0.8468, 0.25], ["Pt", "8f", 0, 0.3106, 0.5484], ["Si", "4c", 0, 0.2316, 0.25], ["Si", "8f", 0, 0.4405, 0.0777]]}}, "notes_on_the_results": {"notes": ["No moments survive from a start with parallel spins.", "Its electrons could fill whole bands, but these overlap the next by at least 1.22 eV."]}, "run_times": {"relaxation_and_ground_state": ["The learned potential PET-MAD, first guess at the structure, which DFT may not use (14 atoms): 12 s on 4 vCPUs (AMD EPYC).", "Our DFT code, r²SCAN single point, 3 runs (14 atoms): from 20 s (40 k-points, spin-polarised) to 44 s (120 k-points, spin-polarised, light settings) on 4 vCPUs (Intel Xeon), summing to 94 s.", "Our DFT code, r²SCAN single point (14 atoms, 360 k-points): 12 s on 16 vCPUs (AMD EPYC).", "Our DFT code, r²SCAN relaxation (14 atoms, 162 k-points, 7 steps): 11 s on 16 vCPUs (AMD EPYC).", "Our DFT code, r²SCAN single point with band energies (14 atoms, 162 k-points, bands at 168 k-points): 11 s on 16 vCPUs (Intel Xeon).", "Our DFT code, r²SCAN single point with density of states (14 atoms, 135 k-points, 1,080-point k-mesh for the density of states): 8 s on 16 vCPUs (AMD EPYC).", "Our DFT code, r²SCAN+SOC single point with density of states (14 atoms, 135 k-points, 1,080-point k-mesh for the density of states): 47 s on 16 vCPUs (AMD EPYC).", "Together these used 31 vCPU-minutes."]}}